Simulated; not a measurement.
{"formula": "Pd3IrSe8", "space_group": "R-3m", "property": "one free layer's structure and bands, and the energy to peel it off the crystal", "method": {"name": "r²SCAN+rVV10", "program": "dft", "known_error": "Layers with moments or a Hubbard U are all but untested against measurement, and in our tests of r²SCAN+rVV10 on others its exfoliation energies lay within the wide scatter of measurements for three crystals and 35% under the one measurement for a fourth, and of gapless layers only graphene has been compared, whose work function it put 0.3 eV too low."}, "notes": ["The layer's values leave out spin–orbit coupling.", "r²SCAN can give a metal moments that the real one lacks, so the layer's may be false, and so may the bands that it has with them.", "The shortest contact between the crystal's layers is Se–Se.", "The layer was relaxed with about 14 Å of vacuum between its images, keeping its symmetry, and wasn't tested for distortions or unstable vibrations. Its cell is converged to about 0.3% by its stress, with any steps made between relaxations in fixed cells.", "The space group and the ground state are the bulk crystal's, as are the sizes of the errors in the later notes, though their warnings about the method hold for the layer too."], "caution": "Some of these results are doubtful; see the notes after them.", "structure": {"free_layer": {"layer_group_in_its_standard_setting": "p-3m1", "cell": {"a": 7.274, "b": 7.274, "gamma": 120.0}, "columns": ["element", "x", "y", "height_Å", "moment_within_its_sphere_μB"], "atoms": [["Pd", 0.0, 0.5, 0.0, -0.01], ["Pd", 0.5, 0.0, 0.0, -0.01], ["Pd", 0.5, 0.5, 0.0, -0.01], ["Ir", 0.0, 0.0, 0.0, 0.27], ["Se", 0.6667, 0.3333, -1.357, 0.05], ["Se", 0.1652, 0.3303, -1.354, 0.06], ["Se", 0.1652, 0.8348, -1.354, 0.06], ["Se", 0.6697, 0.8348, -1.354, 0.06], ["Se", 0.3303, 0.1652, 1.354, 0.06], ["Se", 0.8348, 0.1652, 1.354, 0.06], ["Se", 0.8348, 0.6697, 1.354, 0.06], ["Se", 0.3333, 0.6667, 1.357, 0.05]], "relaxed_in": "r²SCAN+rVV10"}, "bulk_crystal": {"cell": {"a": 7.37, "c": 16.496}, "sites": [["Pd", "9d", 0.5, 0, 0.5], ["Ir", "3b", 0, 0, 0.5], ["Se", "6c", 0, 0, 0.2464], ["Se", "18h", 0.1646, 0.8354, 0.5798]], "relaxed_in": "r²SCAN+rVV10", "starting_structure": "a calculated one from the Alexandria database"}}, "values": {"exfoliation_energy_meV_per_Å2": 28.3, "exfoliation_energy_meV_per_atom": 111, "exfoliation_energy_from_a_better_stacking_meV_per_Å2": 39.3, "layer_band_gap_eV": 0.0, "layer_states_at_fermi_level_per_eV_per_atom": 0.61, "layer_gap_of_one_spin_eV": 0.8, "layer_work_function_eV": 5.7, "layer_magnetic_order": "ferromagnetic", "layer_net_moment_μB_per_formula_unit": 0.99, "layer_thickness_between_outermost_nuclei_Å": 2.71, "layer_strain_when_freed_percent": -1.3, "layer_spacing_in_the_crystal_Å": 5.5, "shortest_contact_between_layers_Å": 3.56}, "ground_state": {"method": "r²SCAN+rVV10", "program": "dft", "energy_above_hull_meV_per_atom": 50, "magnetic_order": "none"}, "notes_on_the_results": {"notes": ["By an estimate from runs of rigid layers, the crystal would gain 11.0 meV/Å² by sliding its layers to another stacking.", "The layer is a half-metal, whose Fermi level lies in the gap of one spin.", "Unlike the crystal, the free layer has moments, from a start with parallel spins, which alone was tried."]}, "run_times": {"this_property": ["r²SCAN+rVV10 single point, 12 runs (12 atoms): from 14 s (64 k-points, spin-polarised, cell with vacuum) to 90 s (768 k-points) on 16 vCPUs, summing to 6.1 min.", "r²SCAN+rVV10 single point (12 atoms, 64 k-points, cell with vacuum): 16 s on 4 vCPUs (AMD EPYC).", "r²SCAN+rVV10 relaxation in a fixed cell, 3 runs (12 atoms, 64 k-points, spin-polarised, cell with vacuum): from 9 s (4 steps) to 33 s (5 steps) on 16 vCPUs, summing to 53 s.", "r²SCAN+rVV10 single point with band energies, 3 runs (12 atoms, 64 k-points, spin-polarised, cell with vacuum): from 31 s (bands at 54 k-points) to 63 s (bands at 57 k-points) on 16 vCPUs, summing to 2.6 min.", "Together these used 2.6 vCPU-hours."]}}